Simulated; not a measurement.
{"formula": "V2CrFe", "space_group": "P4/mmm", "property": "magnetocrystalline anisotropy and orbital moments", "method": {"name": "r²SCAN with spin–orbit coupling, in the projected form, by second variation, summed by tetrahedra", "program": "dft", "known_error": "On 20 ferromagnetic metals in our tests, given their measured structures and orders, it had the measured easy direction for 16 and the anisotropy constant within a factor of two for 10, but another order can reverse its sign. r²SCAN has no unique form for spins that can tilt. On 60 random magnets with small cells, in the DFT code but with smearing, older PAW data and coarser k-meshes, the spin–orbit part in its multicollinear form, which we trust less, differed from the projected form's by a median of 21%, and had the other sign for 6. In the projected form, second variation came within 10% of self-consistent runs for 56 of the 58 of those that had both."}, "notes": ["In the calculated order, spins are opposed in all of the Fe–V pairs at 2.54 Å and in all of the Cr–V pairs at 2.55 Å. The real crystal's pattern can be another.", "The anisotropy is for 0 K, and includes the dipolar energy. We haven't tested the orbital moments against measurements.", "The remaining notes are on the crystal's structure and ground state.", "r²SCAN can give a metal moments that are too large, or that the real one lacks, and can choose the wrong order."], "structure": {"cell": {"a": 2.954, "c": 5.816}, "sites": [["V", "2g", 0, 0, 0.2502], ["Cr", "1c", 0.5, 0.5, 0], ["Fe", "1d", 0.5, 0.5, 0.5]], "relaxed_in": "r²SCAN", "starting_structure": "a calculated one from the Open Quantum Materials Database"}, "values": {"anisotropy_constant_MJ_per_m3": 0.072, "anisotropy_energy_meV_per_magnetic_atom": 0.0057, "easy_axis": "c", "direction_is_clear_of_the_k_point_error": true, "spin_magnetisation_T": 0.13, "orbital_moments_μB": {"spins along c": {"V": -0.023, "Cr": -0.005, "Fe": 0.041}, "spins along a": {"V": -0.023, "Cr": -0.004, "Fe": 0.04}}}, "ground_state": {"method": "r²SCAN", "program": "dft", "energy_above_hull_meV_per_atom": 0, "magnetic_order": "ferrimagnetic"}, "notes_on_the_results": {"notes": ["Spin–orbit coupling is added to the collinear state by second variation. In r²SCAN the spin moments within atomic spheres are V −1.42, Cr 1.71, Fe 2.29 μB. The magnetic atoms are taken to be those of V, Cr and Fe.", "The easy axis is c. Spins at right angles to it, along a, cost 0.0057 meV per magnetic atom more, so K = 0.072 MJ/m³, to within about 0.005 from the k-points and how they are summed.", "In meV per magnetic atom, the energy along a less that along c is made of +0.0024 from spin–orbit coupling in second variation with smearing, +0.0007 from removing the smearing and +0.0026 from the dipolar fields between the atoms (without a sample's shape). Half the change in each element's spin–orbit energy is V +0.0034, Cr −0.0044, Fe +0.0032. That splits what two elements cause together equally between them, and would add up to the first part if second order were exact.", "Orbital moments are means over a site's atoms, projected on orthogonalised (Löwdin) atomic orbitals, in second variation, and positive where parallel to the atom's spin.", "The anisotropy field 2|K|/M would be 1.38 T and the hardness 2.29, but no field, magnetic hardness or energy product is given as a value where μ₀M is under 0.2 T.", "The dipolar part is summed over the spin density of the run without spin–orbit coupling. It leaves out each atom's field on itself, taking an atom to be all the points that lie nearest to it. With touching spheres as the atoms, it would be +0.0030 meV per magnetic atom, in place of +0.0026.", "In its projected form, r²SCAN sees the spin density only along the direction that is being tested, so a tilt of the spins away from that direction has no exchange field.", "The finest k-mesh has 9,464 points. The directions' energies are summed on it by tetrahedra, which have no smearing but converge more slowly with the k-mesh. The density, the spin and orbital moments and the elements' shares have a Gaussian smearing of 0.1 eV. The PAW data and the cutoff, of 561 eV, are the defaults of the DFT code."]}, "run_times": {"this_property": ["r²SCAN single point (4 atoms, 1,183 k-points, spin-polarised): 15 s on 4 vCPUs (Intel Xeon).", "NumPy and SciPy, dipolar sum over the spin density: 2 s on 4 vCPUs (Intel Xeon).", "r²SCAN single point with force-theorem magnetic anisotropy, continued from the converged state (4 atoms, 1,183 k-points, 9,464-point k-mesh for the non-self-consistent bands, spin-polarised): 2.5 min on 4 vCPUs (Intel Xeon).", "Together these used 11 vCPU-minutes."]}}